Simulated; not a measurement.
{"formula": "SrPbIn2I6", "space_group": "R3", "property": "electric field gradients and quadrupole couplings", "method": {"name": "r²SCAN+rVV10", "program": "dft", "known_error": "In our tests on 74 crystals, 83 quadrupole couplings of various elements lay typically 10% from the measured ones, and within 25% four times in five, though small ones can be far off."}, "notes": ["The gradients are for atoms at rest. Vzz is the tensor's principal value of largest size. A coupling is the size of eQVzz/h, for the isotope's tabulated quadrupole moment Q (Stone, IAEA, INDC(NDS)-0833, 2021). A site's number counts its element's sites in the structure's order.", "Spin–orbit coupling is left out, which can move the gradients at and beside Pb, In and I. In our tests it moved some heavy elements' by next to nothing, and Bi's in Bi₂Se₃ by over half.", "We haven't compared a gradient at Pb with measurement, so the known error doesn't cover it.", "The remaining notes are on the crystal's structure and ground state.", "Without spin–orbit coupling, the gap in r²SCAN+rVV10 of a halide of Tl or Pb is typically about 10% too narrow.", "With spin–orbit coupling a gap in r²SCAN+rVV10 is usually too narrow, so it needn't be nearer the real one than the gap without."], "values": {"sites": {"Sr": {"Vzz_1e21_V_per_m2": 1.02, "asymmetry": 0.0, "isotope": "87Sr", "quadrupole_coupling_size_MHz": 7.49, "highest_NQR_line_MHz": 1.25}, "Pb": {"Vzz_1e21_V_per_m2": 1.46, "asymmetry": 0.0}, "In1": {"Vzz_1e21_V_per_m2": 0.68, "asymmetry": 0.0, "isotope": "115In", "quadrupole_coupling_size_MHz": 12.6, "highest_NQR_line_MHz": 2.1}, "In2": {"Vzz_1e21_V_per_m2": 0.86, "asymmetry": 0.0, "isotope": "115In", "quadrupole_coupling_size_MHz": 16.1, "highest_NQR_line_MHz": 2.68}, "I1": {"Vzz_1e21_V_per_m2": 16.6, "asymmetry": 0.73, "Vzz_axis": "towards a neighbouring Pb", "isotope": "127I", "quadrupole_coupling_size_MHz": 277, "highest_NQR_line_MHz": 76.6}, "I2": {"Vzz_1e21_V_per_m2": 14.3, "asymmetry": 0.75, "Vzz_axis": "towards a neighbouring Pb", "isotope": "127I", "quadrupole_coupling_size_MHz": 238, "highest_NQR_line_MHz": 65.7}}}, "structure": {"cell": {"a": 8.556, "c": 21.548}, "sites": [["Sr", "3a", 0, 0, 0], ["Pb", "3a", 0, 0, 0.4988], ["In", "3a", 0, 0, 0.2959], ["In", "3a", 0, 0, 0.7965], ["I", "9b", 0.053, 0.349, 0.5721], ["I", "9b", 0.0554, 0.6992, 0.0719]], "relaxed_in": "r²SCAN+rVV10", "starting_structure": "a calculated one from the Alexandria database"}, "ground_state": {"method": "r²SCAN+rVV10", "program": "dft", "energy_above_hull_meV_per_atom": 68, "magnetic_order": "none"}, "notes_on_the_results": {"notes": ["By Löwdin's projections, I1's p orbital along the axis of Vzz holds 1.68 electrons, and the two across it 1.81 each on average; I2's p orbital along the axis of Vzz holds 1.70 electrons, and the two across it 1.80 each on average. These counts move charge from anions to cations, so they compare only between sites with like neighbours, and to about 0.03 electron. In our tests an imbalance of under 0.2 electron followed the gradient poorly."]}, "run_times": {"this_property": ["r²SCAN+rVV10 single point with electric field gradients (10 atoms, 98 k-points): 57 s on 4 vCPUs (Intel Xeon).", "r²SCAN+rVV10 single point (10 atoms, 98 k-points): 56 s on 4 vCPUs (Intel Xeon).", "Together these used 7.5 vCPU-minutes."]}}